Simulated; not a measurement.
{"formula": "V2AtCl5", "space_group": "Pm", "property": "effective masses", "method": {"name": "r²SCAN+U+rVV10 without spin–orbit coupling or phonons, as the bare bands' conductivity masses, averaged over each edge's carriers at 300 K", "program": "The DFT code and BoltzTraP2 26.3.1"}, "notes": ["A carrier's mass is the harmonic mean over directions.", "The distance to the next band is the least at one k-point, among the states within 0.1 eV of the edge.", "Spin–orbit coupling on its heavy atoms can change the masses markedly.", "The moments are held in their order, which a real crystal may have lost at 300 K. Another order, even of nearly the same energy, can halve or double a heavy mass.", "Values are capped at 50 mₑ. A heavier mass is only rough, and the interpolation's noise can make it far too light.", "These masses can depend strongly on the U, and with the same U two codes differed by a quarter in one of our tests. Real carriers in such a crystal may hop as small polarons, which are left out.", "The remaining notes are on the crystal's structure and ground state.", "The crystal's structure is within 0.1 Å of space group Amm2.", "Nearly all the compounds of At from which the hull is built are copies of like elements' compounds, so a missing competing phase is likelier than usual.", "Spin–orbit coupling, left out unless a result names it, is strong in At. In our r²SCAN tests it raised four astatides' formation energies by 0.2 eV per At atom, lowered KAtF₄'s by as much, and narrowed the astatides' gaps by up to 0.9 eV.", "The ground state's two gaps alone don't show whether spin–orbit coupling has inverted the bands.", "In our tests on five chlorides and bromides, the gap in r²SCAN with a U was up to 1.5 eV too narrow.", "With spin–orbit coupling a gap in r²SCAN+U+rVV10 is usually too narrow, unless the bands are inverted, so it needn't be nearer the real one than the gap without.", "r²SCAN+U+rVV10 can choose the wrong magnetic order, or give one to a crystal that really has none.", "With a U, an order of the d orbitals can distort a crystal far more than it really does."], "caution": "Some of these results are doubtful; see the notes after them.", "values": {"electron_mass_mₑ": 10, "electron_masses_by_direction_mₑ": {"at 8° from the normal to the bc plane": 5.8, "at 8° from c": 10, "along b": 46}, "electron_density_of_states_mass_mₑ": 7.5, "effective_density_of_conduction_states_at_300_K_per_cm3": 5.1e+20, "distance_to_the_next_conduction_band_of_its_spin_eV": 0.0, "hole_mass_mₑ": 4.1, "hole_masses_by_direction_mₑ": {"at 7° from [101]": 1.8, "at 7° from [10−1]": 5.8, "along b": "over 50"}, "hole_density_of_states_mass_mₑ": 9.0, "effective_density_of_valence_states_at_300_K_per_cm3": 6.8e+20, "distance_to_the_next_valence_band_of_its_spin_eV": 0.0}, "structure": {"cell": {"a": 6.335, "b": 6.024, "c": 6.343, "beta": 116.37}, "sites": [["V", "2c", 0, 0.2538, 0], ["At", "1a", 0.3554, 0, 0.3503], ["Cl", "1a", 0.0187, 0, 0.7167], ["Cl", "1a", 0.7138, 0, 0.0083], ["Cl", "1b", 0.2832, 0.5, 0.9783], ["Cl", "1b", 0.7135, 0.5, 0.7172], ["Cl", "1b", 0.9784, 0.5, 0.2865]], "relaxed_in": "r²SCAN+U+rVV10 (U = 1 eV on V)", "starting_structure": "a guess, made by putting other elements into another crystal's structure, with its cell estimated from like compounds, by learned potentials and a fit to DFT's volumes"}, "ground_state": {"method": "r²SCAN+U+rVV10", "program": "dft", "energy_above_hull_meV_per_atom": 109, "magnetic_order": "antiferromagnetic"}, "notes_on_the_results": {"notes": ["Holes: 1.81 mₑ at 7° from [101], 5.78 at 7° from [10−1] and 65 along b, with a harmonic mean of 4.05. Their density-of-states mass, with all bands and valleys, is 9.01 mₑ. At the edge's own wavevector, the next band of its spin lies 0.18 eV lower. Among the states within 0.1 eV of the edge, that vertical distance falls to zero.", "The gap of these bands, 1.08 eV, is well under HSE06's, 2.04, but HSE06 can overstate the gaps of such compounds, so either may be the nearer.", "The magnetic cell is twice as large as the crystal's primitive cell. That folds the bands, so the next band can be the same one, brought from another wavevector.", "The remaining notes are on the crystal's structure and ground state.", "The crystal's relaxation began in space group Amm2 with 8 atoms in the primitive cell, and didn't keep that symmetry."], "on_the_method": {"known_error": "We have no test on magnets or on bands as narrow as its electrons' and holes', whose masses depend strongly on the functional and the U, and whose real carriers often hop as small polarons."}}, "run_times": {"this_property": ["r²SCAN+U+rVV10 single point with band energies, 6 runs (16 atoms, 90 k-points, spin-polarised): from 77 s (bands at 1 k-point) to 7.9 min (bands at 320 k-points) on 16 vCPUs (Intel Xeon), summing to 28 min.", "BoltzTraP2, band interpolation and Boltzmann transport (16 atoms, 12 bands, 486 irreducible k-points): 6 s on 4 vCPUs (Intel Xeon).", "Together these used 7.4 vCPU-hours."]}}